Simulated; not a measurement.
{"formula": "SrSnO3", "space_group": "Pnma", "property": "point defect", "of": {"defect": "Al on Sn's site"}, "method": {"name": "r²SCAN supercell at one k-point, searched from several starting structures in PBEsol, relaxed in VASP, given its energies by single points in our DFT code, corrected for its size, and set against HSE06's band edges", "program": "VASP 6.6.1 for the supercells' structures, with our DFT code for their energies, our DFT code for the band edges and the permittivity, and pydefect 0.10.1 for the correction", "known_error": "Twenty-four acceptors' levels were 0.26 eV from measured ones on average, and mostly too deep, and localised holes were up to 0.8 eV too deep; formation energies were 0.5 eV off for Schottky and Frenkel pairs, nearly all in halides, and a like calculation of neutral oxygen vacancies was 0.8 eV off. All those tests but the oxygen vacancies' had VASP's energies for the supercells, and not our DFT code's. The cells weren't relaxed again in our DFT code, which would usually change the energies only slightly. A capture's relaxation and emission peak are more sensitive to that."}, "notes": ["Charges from +3 to −1 were calculated, in a supercell of 80 atoms whose images lie 11.4 Å apart. There, at one mean-value k-point, away from Γ, VASP relaxed 15 defect structures with PBEsol, and then, with r²SCAN, the best at each charge that the defect held. A relaxation stops, often at its first step in the second functional, once it is predicted to gain under 4 meV more in the first or 8 meV in the second, and that gain is counted. One that runs out of steps may have up to 50 meV left. The size correction (after Kumagai and Oba) uses a static permittivity of 14.5 to 17.0 by axis.", "The remaining notes are on the crystal's structure and ground state.", "The gap in r²SCAN is typically 20 to 30% too narrow, by our tests."], "caution": "Some of these results are doubtful; see the notes after them.", "values": {"host_band_gap_eV": 3.53, "stable_charges": null, "transition_levels": [{"charges": "+2/0", "above_valence_band_eV": null, "below_conduction_band_eV": null}, {"charges": "0/-1", "above_valence_band_eV": null, "below_conduction_band_eV": null}], "formation_energy_with_fermi_level_at_valence_band_top_eV": {"+2": null, "+1": null, "0": 1.8, "-1": 2.91}, "formation_energy_with_fermi_level_in_mid_gap_eV": 1.14, "growth_for_these_energies": {"favours_the_defect": "most", "chemical_potentials_from_elements_at_0_K_eV": {"Al": -6.97, "Sn": -4.12}, "in_equilibrium_with": ["O₂ gas at 1000 K and 1 bar", "solid Sr₃Al₄O₉ (structure by analogy)", "solid Sr₂SnO₄ from the Materials Project"]}, "unpaired_electrons": {"+2": null, "0": 1, "-1": 0}, "capture_of_a_carrier": {"charge_before": 0, "captures": "electron", "zero_phonon_line_eV": 2.43, "relaxation_energy_eV": 0.99, "mean_phonon_energy_meV": 56, "huang_rhys_factor": 17.8, "classical_barrier_to_nonradiative_capture_eV": 0.52, "emission_peak_if_radiative_eV": 1.44, "emission_width_at_300_K_eV": 0.62}}, "structure": {"cell": {"a": 5.73, "b": 8.087, "c": 5.721}, "sites": [["Sr", "4c", 0.0268, 0.25, 0.4944], ["Sn", "4a", 0, 0, 0], ["O", "4c", 0.4865, 0.25, 0.5673], ["O", "8d", 0.2178, 0.5354, 0.7174]], "relaxed_in": "r²SCAN", "starting_structure": "a measured one from the Crystallography Open Database"}, "ground_state": {"method": "r²SCAN", "program": "our DFT code", "energy_above_hull_meV_per_atom": 0, "magnetic_order": "none"}, "notes_on_the_results": {"notes": ["Aligned by the mean electrostatic potential, HSE06's valence-band top lies 0.82 eV below r²SCAN's, and its conduction-band bottom 0.07 eV above r²SCAN's, whose gap is 2.65 eV with the supercell's settings. These values leave out spin–orbit coupling, which hardly changes the ground state's gap. Unless it is said below, a deep level stays put while those edges move, so its depth changes by that edge's shift.", "The formation energies and levels are from single points in our DFT code with r²SCAN, at the same k-point, on the structures that VASP relaxed: the perfect cell's and the defect's at charges of +3, +2, +1, 0 and −1, and also as the trapped hole distorts it. The elements' energies are our DFT code's too, as the chemical potentials are. The structures, the spins, the orbitals that decide which states count and the relaxation that follows a capture are VASP's. So are r²SCAN's own gap and band edges above, and the energy by which the perfect crystal traps a carrier, which therefore compares only roughly with the energies here.", "The level (+2/0) isn't settled, since if the localised hole comes out too deep, it comes out too near the valence band. At the level (0/−1) the hole is localised on a single O (one with 1 Al, 1 Sn and 4 Sr neighbours). Its energy is taken from the orbital that it empties, in the distorted cell with that orbital filled, since r²SCAN would spread it out, and moves with the valence-band top from r²SCAN to HSE06.", "At a charge of −1, it has 6 O at 1.97 Å, where Sn had 6 O at 2.06 Å. At a charge of +2, with one unpaired electron and 65% of the atoms' spin on four O, it has 6 O at 1.78 to 2.12 Å, where Sn had 6 O at 2.06 Å, and lies 0.3 Å off the site, and one O atom has moved 1.1 Å off its site. At a charge of 0 the defect has the localised hole. 64% of its orbital is on one O, with 21% in all on two more O nearby. The first O's bond to Al, of 1.97 Å, lengthens by 0.03 Å, its bond to Sn, of 2.07 Å, lengthens by 0.14 Å, and its 4 bonds to Sr, of 2.54 to 2.98 Å, lengthen by between 0.02 and 0.11 Å.", "At a charge of 0 the defect can capture an electron from the conduction-band bottom, which frees 2.43 eV. The atoms then move, by 2.2 amu^½ Å in mass-weighted distance, and give 0.99 eV to phonons, so the emission peaks at 1.44 eV. Of that relaxation, 0.36 eV is the correction for the cell's size, mostly for the ions' polarisation beyond it. The motion and its forces are only those within the cell. By the forces that set off that motion, the phonons' mean energy is 56 meV, and so the Huang–Rhys factor is 18. That makes the band 0.55 eV wide at half its height in the cold, and 0.62 eV at 300 K. The two states' parabolas cross 0.52 eV up, which is the classical barrier to capture without light. Any error in HSE06's gap passes into these energies. Stiff modes rule the phonons' mean energy, so the Huang–Rhys factor is a lower bound. In our tests in GaN, this method's emission peaks were 0.15 to 0.9 eV too low.", "By this method a hole also traps itself in the perfect crystal, by 0.37 eV, so no more than the rest of its depth binds it to the defect.", "O₂ is taken as no richer than at 1000 K and 1 bar, and all else is at 0 K. With the Fermi level less than 0.62 eV below the conduction-band bottom its energy is below zero, so it would form until it had pushed the Fermi level back.", "Only the nearest neighbours are listed, so longer bonds may be left out. HSE06 often makes so wide a gap too narrow, by a few tenths of an eV or, in the widest, by over 2 eV, so levels may lie further from one edge or both than is given, and one just inside the true gap may be missed. The edges' error also passes into the formation energies of charged states, and of those with a shallow or localised carrier.", "With two or more holes, this defect may have a lower structure than the search found, since two O atoms can then bond, and not every pair was tried. So the values that this is likeliest to change aren't given, and the others are for the structures that were found."]}, "run_times": {"this_property": ["Our DFT code, r²SCAN single point, 8 runs: from 22 s (80 atoms, 1 k-point, charged cell) to 61 s (80 atoms, 1 k-point, spin-polarised, charged cell) on 4 vCPUs (Intel Xeon), summing to 4.8 min.", "Our DFT code, HSE06 single point (20 atoms, 32 k-points): 49 s on 16 vCPUs (AMD EPYC).", "Our DFT code, r²SCAN single point with band energies (20 atoms, 64 k-points, bands at 4 k-points): 11 s on 16 vCPUs (AMD EPYC).", "Our DFT code, r²SCAN single point with band energies (20 atoms, 64 k-points, bands at 14 k-points): 24 s on 4 vCPUs (Intel Xeon).", "Our DFT code, r²SCAN DFPT Γ-point phonons, permittivity and Born charges with their ground state (20 atoms, 72 k-points, further k-points of its own for the field's response): 73 s on 16 vCPUs (Intel Xeon).", "pydefect, finite-size charge corrections, 24 runs: 2 to 4 s each on 4 vCPUs, summing to 59 s.", "Its runs, timed or not, include those on the perfect crystal, and any on an element, but not those behind its hull of competing phases."]}}